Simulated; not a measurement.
{"formula": "La2ScAlO6", "space_group": "P2_1/c", "property": "relaxed structure and formation energy", "method": {"name": "r²SCAN", "program": "dft", "known_error": "On oxides and halides in our tests, it missed measured formation enthalpies by 0.07 eV per atom and volumes by 1% on average. Its competing phases and elements may have used any of our builds. Put on one zero, their energies agreed within 0.13 meV per atom in nine of ten, but about one magnetic run in fifty ended in another state."}, "notes": ["A learned potential took the relaxation's first steps, and DFT finished it. No distortion of lower symmetry was looked for, except any that an order of spins or orbitals brings, so the crystal may be unstable against one.", "The hull is built from a list of measured and predicted phases of these elements, in the same method. Most of those were relaxed by a learned potential and then loosely by DFT, which in a few left the potential's cell as it was.", "In our tests the cohesive energies of 22 transition metals missed by 0.4 eV per atom on average, and a compound carries its elements' errors in proportion.", "A label such as O1 counts that element's sites, in the structure's order.", "Through its 9 O, La shares faces with 1 Sc and 1 Al, edges with 6 La, 3 Sc and 3 Al, and corners with 6 La. Through its 6 O, Sc shares faces with 2 La, edges with 6 La, and corners with 6 Al. Through its 6 O, Al shares faces with 2 La, edges with 6 La, and corners with 6 Sc.", "The formation energy is relative to double hcp La, hcp Sc (ferromagnetic in r²SCAN, unlike the real metal; the moments lower that metal by about 40 meV per Sc atom), fcc Al and O₂ molecules.", "Our list of phases has no other structure of this formula, so none was compared.", "The gap in r²SCAN is typically 20 to 30% too narrow, by our tests."], "values": {"formation_energy_eV_per_atom": -3.707, "energy_above_hull_meV_per_atom": 17, "cohesive_energy_eV_per_atom": 6.96, "band_gap_eV": 4.83, "gap_is_direct": false, "least_direct_gap_eV": 4.86, "density_g_per_cm3": 6.12, "volume_Å3_per_atom": 12.09, "magnetic_order": "none", "dimensions_of_bonding": 3, "is_polar": false, "nearest_neighbours_Å": {"Al–O": 1.91, "Sc–O": 2.08, "La–O": 2.41}, "neighbours": {"La": "9 O at 2.41 to 3.00 Å [3 more O at 3.16 to 3.24 Å]", "Sc": "6 O at 2.08 Å [ScO₆ octahedron]", "Al": "6 O (2 at 1.91, 2 at 1.92 and 2 at 1.93 Å) [AlO₆ octahedron]", "O1": "1 Al at 1.93 Å, 1 Sc at 2.08 Å (Al–O–Sc 156°) and 3 La (1 at 2.41, 1 at 2.62 and 1 at 3.00 Å)", "O2": "1 Al at 1.91 Å, 1 Sc at 2.08 Å (Al–O–Sc 159°) and 3 La (1 at 2.47, 1 at 2.64 and 1 at 2.85 Å)", "O3": "1 Al at 1.92 Å, 1 Sc at 2.08 Å (Al–O–Sc 158°) and 3 La (1 at 2.46, 1 at 2.65 and 1 at 2.81 Å)"}, "shortest_distances_of_other_pairs_Å": {"La–Al": 3.29, "La–Sc": 3.3, "La–La": 3.88, "Sc–Al": 3.92}, "lowest_mixture_of_other_formulas": [{"formula": "LaAlO3", "space_group": "R-3c", "share_of_atoms": 0.5, "formation_energy_eV_per_atom": -3.617, "structure_is_from": "the Materials Project"}, {"formula": "LaScO3", "space_group": "Pnma", "share_of_atoms": 0.5, "formation_energy_eV_per_atom": -3.833, "structure_is_from": "the Materials Project"}], "energy_above_that_mixture_meV_per_atom": 17}, "structure": {"cell": {"a": 5.555, "b": 5.548, "c": 9.593, "beta": 125.12}, "sites": [["La", "4e", 0.257, 0.0227, 0.7509], ["Sc", "2a", 0, 0, 0], ["Al", "2d", 0.5, 0, 0.5], ["O", "4e", 0.1869, 0.0118, 0.2605], ["O", "4e", 0.2743, 0.7136, 0.0391], ["O", "4e", 0.3273, 0.2322, 0.0394]], "relaxed_in": "r²SCAN", "before_relaxation": {"source": "a calculated one from the Alexandria database", "space_group": "P2_1/c", "cell": {"a": 5.585, "b": 5.596, "c": 9.652, "beta": 125.01}, "sites": [["La", "4e", 0.2585, 0.0284, 0.7509], ["Sc", "2a", 0, 0, 0], ["Al", "2d", 0.5, 0, 0.5], ["O", "4e", 0.1818, 0.0158, 0.2605], ["O", "4e", 0.2725, 0.7091, 0.0418], ["O", "4e", 0.3344, 0.2275, 0.0424]]}}, "notes_on_the_results": {"notes": ["No moments survive from a start with parallel spins.", "The band gap is indirect, from the zone-boundary point k = (0.5, 0, 0) to Γ. The least direct gap lies at Γ. Here k is in the reciprocal axes of the conventional cell."]}, "run_times": {"relaxation_and_ground_state": ["The learned potential PET-MAD, first guess at the structure, which DFT may not use (20 atoms): 16 s on 4 vCPUs (AMD EPYC).", "r²SCAN single point (20 atoms, 36 k-points, spin-polarised): 17 s on 4 vCPUs (AMD EPYC).", "r²SCAN single point (20 atoms, 150 k-points): 8 s on 16 vCPUs (AMD EPYC).", "r²SCAN relaxation (20 atoms, 36 k-points, 5 steps): 8 s on 16 vCPUs (AMD EPYC).", "r²SCAN single point with band energies (20 atoms, 36 k-points, bands at 96 k-points): 14 s on 16 vCPUs (AMD EPYC).", "r²SCAN single point with band energies (20 atoms, 36 k-points, bands at 32 k-points): 15 s on 4 vCPUs (AMD EPYC).", "Together these used 11 vCPU-minutes."]}}